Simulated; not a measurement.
{"formula": "Li3Ce2YSe6", "space_group": "C2/m", "property": "magnetic ordering temperature, exchange couplings and magnons", "method": {"name": "r²SCAN fit to collinear orders' energies, with a classical Monte Carlo", "program": "The DFT code and UppASD 6.0.2", "known_error": "Our tests had too few crystals with such spins to give its error."}, "notes": ["These values belong to the calculated collinear order, which may well not be the real one, and another order would have others.", "The couplings are from the energies of collinear orders, with the relaxed crystal held. 19 runs were made, in cells of up to 24 atoms. The k-meshes have 32 to 80 points.", "The Curie–Weiss temperature is much rougher than an ordering temperature, and can have the wrong sign where couplings compete.", "With the same couplings, quantum spins S would have mean-field and Curie–Weiss temperatures (S + 1)/S times as large as these classical ones.", "The remaining notes are on the crystal's structure and ground state.", "r²SCAN leaves the 4f electron of trivalent Ce at the Fermi level, which can make an insulator a metal. A partly filled 4f shell has several states in r²SCAN, and a calculation can end in one that is up to 0.1 eV per atom above the lowest.", "r²SCAN can choose the wrong magnetic order, or give one to a crystal that really has none."], "caution": "Some of these results are doubtful; see the notes after them.", "structure": {"cell": {"a": 7.255, "b": 12.583, "c": 6.935, "beta": 110.24}, "sites": [["Li", "2a", 0, 0, 0], ["Li", "4g", 0, 0.3416, 0], ["Ce", "4h", 0, 0.1674, 0.5], ["Y", "2d", 0, 0.5, 0.5], ["Se", "4i", 0.2598, 0, 0.7539], ["Se", "8j", 0.2466, 0.3384, 0.7563]], "relaxed_in": "r²SCAN", "starting_structure": "a calculated one from the Alexandria database"}, "values": {"neel_temperature_K": null}, "ground_state": {"method": "r²SCAN", "program": "dft", "energy_above_hull_meV_per_atom": 0, "magnetic_order": "antiferromagnetic", "kind_of_order_is_decided_in_this_method": false}, "notes_on_the_results": {"notes": ["Those differ slightly, which adds to the error of any difference between the runs, and can by itself fail a check.", "Because of the f moments of Ce, none of the figures below is given as a value.", "They are fitted to E = −Σ J e·e over pairs of unit vectors, so a positive J favours parallel spins. There are 9 couplings, out to 8.4 Å, which take in those of longer bonds. The fit misses the energies by 0.01 meV per spin, where those energies span 0.45 meV per spin. The spins are Ce 1.0 μB, by the orders' net moments. Spin–orbit coupling is left out, and the functional describes the f moments of Ce badly, so what follows may be far from the truth.", "The chief couplings in meV, each with the first atom's number of such neighbours and how their spins lie: Ce–Ce −0.10 (2 at 4.18 Å, opposed), −0.11 (1 at 4.21 Å, opposed), +0.02 (4 at 6.94 Å, half opposed), +0.05 (6 at 7.26 Å, parallel), −0.02 (4 at 8.12 Å, half opposed), −0.10 (1 at 8.37 Å, opposed).", "All of one atom's couplings add up to: Ce +0.71 meV. In such a sum each counts as positive where it favours this order. In the model, parallel spins lie 0.42 meV per spin above this order, with the structure held.", "This order isn't quite stable in the model, but cooling it in UppASD finds nothing that is lower by a thousandth of its energy.", "In a classical Monte Carlo (UppASD) it orders at 1.8 K, against 2.7 K in mean field. In one direction the order has next to no stiffness, so the Monte Carlo's figure depends much on the shape of the sample that was simulated, and isn't given as a value. The Curie–Weiss temperature is −0.51 K for these classical spins.", "Since this order isn't stable in the model, it has no magnons.", "The remaining notes are on the crystal's structure and ground state.", "The magnetic order is undecided, since the lowest states are too close to rank with confidence.", "The gap depends on the order: in r²SCAN and on the same k-points, another state, with a net moment of 2.0 μB per formula unit, has a gap that is 0.11 eV narrower.", "Beside the open 4f shell of trivalent Ce, the gap in r²SCAN usually opens at the 4f levels, and one of this size was typically a third of HSE06's in our tests."]}, "run_times": {"this_property": ["r²SCAN single point, 11 runs (spin-polarised): from 35 s (12 atoms, 80 k-points) to 2.3 min (24 atoms, 36 k-points) on 16 vCPUs (Intel Xeon), summing to 14 min.", "r²SCAN single point, 8 runs (24 atoms, 32 k-points, spin-polarised): 38 to 93 s each on 16 vCPUs (Intel Xeon), summing to 7.3 min.", "UppASD, classical Heisenberg Monte Carlo temperature scan with the model's ground state (2 spins and 18 couplings per cell, supercells of some thousands of spins): 32 s on 16 vCPUs (AMD EPYC).", "Together these used 5.8 vCPU-hours."]}}